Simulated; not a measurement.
{"formula": "KSrBi", "space_group": "Pnma", "property": "effective masses", "method": {"name": "r²SCAN+rVV10 without spin–orbit coupling or phonons, as the bare bands' conductivity masses, averaged over each edge's carriers at 300 K", "program": "The DFT code and BoltzTraP2 26.3.1", "known_error": "Without spin–orbit coupling, masses in compounds of Tl, Pb, Bi, Po or At can be far off, and in our tests on two lead chalcogenides were about four times the measured ones or more."}, "notes": ["A carrier's mass is the harmonic mean over directions.", "The distance to the next band is the least at one k-point, among the states within 0.1 eV of the edge.", "Spin–orbit coupling on its heavy atoms can change the masses markedly.", "The remaining notes are on the crystal's structure and ground state.", "Without spin–orbit coupling, the gap in r²SCAN+rVV10 of a compound of Pb, Bi or Po can be far wider than the real one, as it is in PbTe and Bi₂Te₃.", "With spin–orbit coupling a gap in r²SCAN+rVV10 is usually too narrow, so it needn't be nearer the real one than the gap without."], "values": {"electron_mass_mₑ": 0.17, "electron_masses_by_direction_mₑ": {"along a": 0.14, "along b": 0.17, "along c": 0.2}, "electron_density_of_states_mass_mₑ": 0.16, "effective_density_of_conduction_states_at_300_K_per_cm3": 1.6e+18, "conduction_bottom_at": "Γ", "distance_to_the_next_conduction_band_eV": 0.87, "hole_mass_mₑ": 2.4, "hole_masses_by_direction_mₑ": {"along a": 1.3, "along b": 3.7, "along c": 4.3}, "hole_density_of_states_mass_mₑ": 5.9, "effective_density_of_valence_states_at_300_K_per_cm3": 3.6e+20, "valence_top_at": "Γ", "distance_to_the_next_valence_band_eV": 0.0}, "structure": {"cell": {"a": 8.99, "b": 5.53, "c": 9.904}, "sites": [["K", "4c", 0.0137, 0.25, 0.1786], ["Sr", "4c", 0.1543, 0.25, 0.5811], ["Bi", "4c", 0.2782, 0.25, 0.8992]], "relaxed_in": "r²SCAN+rVV10", "starting_structure": "a calculated one from the Open Quantum Materials Database"}, "ground_state": {"method": "r²SCAN+rVV10", "program": "dft", "energy_above_hull_meV_per_atom": 0, "magnetic_order": "none"}, "run_times": {"this_property": ["r²SCAN+rVV10 single point with band energies, 6 runs (12 atoms, 24 k-points): from 13 s (bands at 28 k-points) to 35 s (bands at 320 k-points) on 16 vCPUs, summing to 2.3 min.", "r²SCAN+rVV10 single point with band energies (12 atoms, 24 k-points, bands at 1 k-point): 20 s on 4 vCPUs (Intel Xeon).", "BoltzTraP2, band interpolation and Boltzmann transport (12 atoms, 9 bands, 650 irreducible k-points): 9 s on 4 vCPUs (AMD EPYC).", "Together these used 39 vCPU-minutes."]}}